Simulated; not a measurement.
{"formula": "NaZn2AlSe4", "space_group": "I-42m", "property": "Bader charges", "method": {"name": "r²SCAN+rVV10, with Bader's analysis of the density", "program": "our DFT code", "known_error": "In our tests on over 100 crystals, our DFT code's and VASP's mean charges of an element differed by 0.01 e in the median, and by about 0.3 e at most, in perchlorates, where our DFT code's match a calculation with all the electrons."}, "notes": ["A Bader charge is not an oxidation state: in a salt it's usually smaller, and in an alloy it also counts how the atoms share the space.", "Our own script averages the atoms' charges, and gives any maximum of the density on a bond between two like atoms of a non-metal or metalloid to those atoms.", "The remaining notes are on the crystal's structure and ground state.", "The gap in r²SCAN+rVV10 is typically 20 to 30% too narrow, by our tests."], "structure": {"cell": {"a": 5.963, "c": 10.886}, "sites": [["Na", "2a", 0, 0, 0], ["Zn", "4d", 0, 0.5, 0.25], ["Al", "2b", 0, 0, 0.5], ["Se", "8i", 0.2257, 0.2257, 0.3683]], "relaxed_in": "r²SCAN+rVV10", "starting_structure": "a calculated one from the Alexandria database"}, "values": {"mean_charges_e": {"Na": 0.83, "Zn": 0.85, "Al": 2.24, "Se": -1.19}, "mean_basin_volumes_Å3": {"Na": 9.6, "Zn": 15.2, "Al": 6.1, "Se": 36.8}}, "ground_state": {"method": "r²SCAN+rVV10", "program": "our DFT code", "energy_above_hull_meV_per_atom": 55, "magnetic_order": "none"}, "run_times": {"this_property": ["Our DFT code, r²SCAN+rVV10 single point with Bader charges (8 atoms, 200 k-points): 29 s on 4 vCPUs (Intel Xeon)."]}}